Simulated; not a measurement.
{"formula": "MnCoGe", "space_group": "P3m1", "property": "surface energy and work function", "of": {"face": "(1 0 -1 2)", "terminations": ["Ge, with Co at 0.19 Å and 2 Mn at 0.40 Å beneath it as cut", "Co, with Ge at 0.16 Å and 2 Mn at 0.49 Å beneath it as cut"]}, "method": {"name": "r²SCAN on a slab", "program": "dft", "known_error": "In our r²SCAN tests on four faces of Fe and Ni, work functions were 0.25 to 1.0 eV too low, and Fe's mean surface energy matched measurement; other magnets' are untested."}, "notes": ["Those differ slightly, which adds to the error of any difference between the runs, and can by itself fail a check.", "The slab was started in the crystal's magnetic order, and no other was tried at the face.", "The surface stress is rough: in our test on one face of a metal, it went from 0.8 to 1.9 N/m with the mesh and the thickness.", "The moments are sizes, for each element's outermost atoms, however deep those lie. Each is within a sphere whose radius is about 0.4 of its atom's shortest bond, so a change in that bond at the face changes the value by that alone.", "The cut breaks 16.7 Co–Ge (2.35 to 2.95 Å), 16.7 Mn–Co (2.62 to 2.80 Å), 16.7 Mn–Ge (2.67 to 2.73 Å) and 5.6 Mn–Mn (2.70 to 2.72 Å) bonds per nm², for the two new faces together.", "The slab's two sides differ, so its energy and stress are their means, and any pair of numbers is in the order of the terminations.", "The slab is bare and stoichiometric. A learned potential (PET-OMat) chose its cut and starting positions, from which r²SCAN relaxed it, with its middle held. A reconstruction may have been missed, and no other thickness was tried.", "The remaining notes are on the crystal's structure and ground state.", "r²SCAN puts the magnetic metals Cr, Fe and Co too low in energy beside many of their compounds, so one that has been made can seem unstable, most of all where that element is among its competing phases.", "r²SCAN can give a metal moments that are too large, or that the real one lacks, and can choose the wrong order.", "r²SCAN's large moments on Mn made several metals' volumes over 5% too large in our tests."], "caution": "The crystal's structure or ground state is in some doubt; see the notes after the results.", "structure": {"cell": {"a": 4.05, "c": 5.414}, "sites": [["Mn", "1a", 0, 0, 0], ["Mn", "1a", 0, 0, 0.4982], ["Co", "1b", "1/3", "2/3", 0.218], ["Co", "1c", "2/3", "1/3", 0.7158], ["Ge", "1b", "1/3", "2/3", 0.7558], ["Ge", "1c", "2/3", "1/3", 0.2599]], "relaxed_in": "r²SCAN", "starting_structure": "a calculated one from the Materials Project", "slab": {"atoms": 60, "thickness_A": 10.7, "surface_cell": {"a": 4.05, "b": 17.72, "gamma": 90.0}}}, "values": {"mean_surface_energy_J_per_m2": 1.29, "work_function_eV": [4.42, 4.53], "mean_tensile_surface_stress_averaged_over_directions_N_per_m": 1.4, "outer_atoms_move_out_from_slab_middle_A": [{"Ge": -0.12}, {"Co": -0.55}], "moment_within_spheres_of_topmost_atoms_μB": [{"Co": 1.57, "Mn": 3.84}, {"Co": 1.49, "Mn": 3.83}], "their_moment_within_spheres_in_the_crystal_μB": [{"Co": 0.91, "Mn": 3.54}, {"Co": 1.03, "Mn": 3.54}]}, "ground_state": {"method": "r²SCAN", "program": "dft", "energy_above_hull_meV_per_atom": 66, "magnetic_order": "antiferromagnetic", "kind_of_order_is_decided_in_this_method": false}, "notes_on_the_results": {"notes": ["The remaining notes are on the crystal's structure and ground state.", "The crystal's structure is within 0.1 Å of space group P6_3mc.", "The crystal's relaxation began in space group P6_3/mmc with 6 atoms in the primitive cell, and didn't keep that symmetry.", "The crystal lies 66 meV per atom above another structure of this formula, one built by analogy with a form of MnRhGe, in space group Ima2.", "Another structure of this formula, one from the Materials Project in space group Pnma, lies 45 meV per atom below the crystal.", "The magnetic order is undecided, since the lowest states are too close to rank with confidence.", "Against the structure on which the magnetic orders were first compared, the lowest one's relaxation strains the crystal by up to 1.4% and shifts atoms by up to 0.14 Å."]}, "run_times": {"this_property": ["The learned potential PET-OMat, first guess at the structure, which DFT may not use (12 atoms): 9 s on 4 vCPUs (AMD EPYC).", "The learned potential PET-OMat, screening and relaxations of candidate slabs, 3 runs (at most 96 atoms): from 30 s (1 face) to 5.7 min (12 faces) on 16 vCPUs (AMD EPYC), summing to 8.1 min.", "r²SCAN relaxation in a fixed cell, 3 runs (spin-polarised, cell with vacuum): from 23 s (12 atoms, 81 k-points, 5 steps) to 4.9 min (60 atoms, 27 k-points, 7 steps) on 16 vCPUs (AMD EPYC), summing to 5.8 min.", "r²SCAN single point, 5 runs (spin-polarised): from 21 s (12 atoms, 196 k-points, cell with vacuum) to 3.3 min (36 atoms, 70 k-points, cell with vacuum) on 16 vCPUs (AMD EPYC), summing to 7.8 min.", "r²SCAN single point (60 atoms, 56 k-points, spin-polarised, cell with vacuum): 4.9 min on 32 vCPUs (AMD EPYC).", "r²SCAN relaxation in a fixed cell (36 atoms, 36 k-points, spin-polarised, cell with vacuum, 6 steps): 42 min on 16 vCPUs (AMD EPYC).", "r²SCAN single point (12 atoms, 1,736 k-points, spin-polarised): 8.5 min on 16 vCPUs (AMD EPYC).", "Together these used 22 vCPU-hours.", "These runs were for 4 cuts of its faces together."]}}